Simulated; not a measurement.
{"material": "amorphous Si₀.₈La₀.₂O₁.₆₃N₀.₁₈ on GaN", "family": "amorphous insulators on GaN and silicon carbide", "design": {"channel": "GaN", "host": "Si", "guest": "La", "share": 0.2, "nitrogen": 0.1}, "what": "one cell of amorphous Si₀.₈La₀.₂O₁.₆₃N₀.₁₈", "formula": "La8N8O64Si32", "method": "Quenched from the melt with the learned potential PET-MAD, which also gave the vibrations, and relaxed with its cell in r²SCAN (our DFT code). The gap with vibrations is from one snapshot, so its difference from the gap at rest is noisy. A gap is at Γ. It passes over one filled level for every 20 anions, and up to as many empty ones that are spread over fewer than ten atoms. The optical permittivity is from r²SCAN in VASP.", "check_against_measurements": {"summary": "Barriers for holes were compared with 18 photoemission values from three groups, mostly of simple oxides on GaN. A change of insulator within one group's values was 0.63 eV off, against 1.03 eV for predicting no change, but among the metal oxides alone it was hardly better than predicting no change. Barriers for electrons failed the same check (1.6 eV off, no better than no change), and oxynitrides, the interface's own dipole and the other properties are unchecked.", "properties": {"barrier for holes": {"bar": "missed, with an error in a change of 0.63 eV, where 0.5 was allowed and predicting no change gives 1.03", "least_change_taken_as_resolved": "0.65 eV"}}, "failed": {"barrier for electrons": "an error in a change of 1.63 eV, against a bar of 0.50 and 1.60 for predicting no change"}}, "known_limit": "Against 12 measured cases on GaN and SiC, ten of this method's conduction edges were within about 0.8 eV, as often high as low. MgO's was about 3 eV too low, and that of an oxide of Al and Ti 1.5 eV too high. So a change in the barrier for electrons between insulators was no better than predicting none.", "caveats": ["By our own rule, a cell is partly crystallised if its cations' strongest Bragg peak is over half a perfect crystal's. Glassy ones have 0.15 to 0.4 of it, and some lie between.", "The hybrid's gaps of these glasses can miss those of real films by about 2 eV either way. Silica's is 9.9 eV against a measured 8.9 (Afanas'ev and Stesmans, 2000), and MgO's barriers on GaN are 2.3 eV for holes and 0.1 for electrons, against a measured 1.2 and 2.8 (Supardan and colleagues, 2019)."], "quench_ps": 13.8, "partly_crystallised": false, "density_g_cm3": 3.219, "optical_permittivity_zz": 2.634, "gap_ev": {"r2scan": 4.767, "hse06": 5.811, "dielectric_dependent_pbe0": 7.738, "dielectric_dependent_pbe0_with_vibrations": 7.608}, "cations": {"La": {"anions_around": 6.625, "median_bond_angstrom": 2.48}, "Si": {"anions_around": 4.0, "median_bond_angstrom": 1.632}}, "largest_force_left_ev_angstrom": 0.062, "structure_from_learned_potential": {"lattice_angstrom": [[11.789, 0.0, 0.0], [0.0, 11.789, 0.0], [0.0, 0.0, 11.789]], "sites_fractional": [["O", 0.0472, 0.0856, 0.6827], ["O", 0.7853, 0.3273, 0.4647], ["O", 0.7419, 0.4211, 0.1464], ["Si", 0.1619, 0.3966, 0.5858], ["O", 0.4223, 0.4916, 0.7989], ["Si", 0.9937, 0.3383, 0.1749], ["Si", 0.2091, 0.0941, 0.9875], ["O", 0.8514, 0.8754, 0.672], ["Si", 0.6401, 0.1051, 0.2569], ["O", 0.9942, 0.8497, 0.8382], ["O", 0.7717, 0.5385, 0.8165], ["O", 0.4534, 0.2778, 0.8296], ["N", 0.9602, 0.4781, 0.1878], ["O", 0.5752, 0.7738, 0.6796], ["O", 0.6241, 0.4004, 0.735], ["Si", 0.3546, 0.7423, 0.2741], ["Si", 0.142, 0.3193, 0.9366], ["Si", 0.71, 0.8875, 0.984], ["O", 0.4419, 0.3655, 0.6154], ["Si", 0.9585, 0.8005, 0.7107], ["O", 0.4575, 0.8193, 0.2266], ["La", 0.9019, 0.1904, 0.3963], ["Si", 0.4014, 0.0955, 0.2321], ["Si", 0.307, 0.7607, 0.7529], ["O", 0.9902, 0.4858, 0.8363], ["O", 0.2197, 0.4409, 0.9136], ["O", 0.8782, 0.2519, 0.1772], ["O", 0.3169, 0.7862, 0.3998], ["Si", 0.1414, 0.8137, 0.1303], ["O", 0.1119, 0.9079, 0.2237], ["N", 0.6409, 0.2064, 0.156], ["O", 0.6713, 0.1533, 0.8128], ["La", 0.1204, 0.5376, 0.0849], ["O", 0.4492, 0.4533, 0.1111], ["N", 0.0603, 0.2747, 0.8212], ["O", 0.2421, 0.7349, 0.1879], ["Si", 0.8878, 0.7154, 0.0762], ["O", 0.6468, 0.968, 0.229], ["La", 0.4284, 0.537, 0.4945], ["N", 0.0755, 0.3388, 0.0574], ["O", 0.3372, 0.7562, 0.6183], ["La", 0.5605, 0.2547, 0.4606], ["N", 0.4182, 0.8077, 0.8495], ["O", 0.596, 0.8548, 0.0551], ["O", 0.0301, 0.4136, 0.6265], ["Si", 0.7492, 0.449, 0.7129], ["Si", 0.1114, 0.9032, 0.878], ["Si", 0.9816, 0.3765, 0.7503], ["La", 0.2385, 0.2989, 0.3546], ["N", 0.189, 0.8494, 0.9978], ["O", 0.8851, 0.9994, 0.4861], ["O", 0.8908, 0.1182, 0.8451], ["Si", 0.3129, 0.8905, 0.9126], ["O", 0.6036, 0.449, 0.4545], ["Si", 0.3833, 0.4823, 0.226], ["Si", 0.355, 0.8557, 0.5165], ["O", 0.72, 0.134, 0.3618], ["O", 0.1699, 0.0902, 0.1191], ["O", 0.092, 0.0849, 0.3478], ["O", 0.7066, 0.8509, 0.5075], ["O", 0.9151, 0.6377, 0.9661], ["O", 0.3705, 0.1996, 0.4635], ["O", 0.7704, 0.2536, 0.9816], ["O", 0.5102, 0.1089, 0.3164], ["Si", 0.5863, 0.7937, 0.5412], ["La", 0.3308, 0.1637, 0.6364], ["O", 0.9223, 0.6726, 0.7388], ["O", 0.2574, 0.637, 0.7949], ["O", 0.4877, 0.8887, 0.5115], ["O", 0.8472, 0.3505, 0.7305], ["O", 0.8221, 0.8284, 0.0383], ["Si", 0.6157, 0.0827, 0.7089], ["O", 0.791, 0.5219, 0.3505], ["La", 0.0827, 0.9727, 0.5305], ["O", 0.2342, 0.4296, 0.6999], ["Si", 0.7399, 0.457, 0.4622], ["O", 0.2959, 0.0262, 0.287], ["O", 0.7378, 0.0218, 0.9768], ["Si", 0.8967, 0.5876, 0.8403], ["O", 0.5324, 0.1565, 0.6328], ["O", 0.3622, 0.2143, 0.1811], ["O", 0.1732, 0.2633, 0.5551], ["O", 0.0571, 0.8065, 0.6198], ["Si", 0.2849, 0.5009, 0.803], ["O", 0.8124, 0.6454, 0.1659], ["N", 0.2259, 0.8751, 0.7923], ["Si", 0.7544, 0.2837, 0.1182], ["O", 0.244, 0.2231, 0.9517], ["Si", 0.7704, 0.1375, 0.9058], ["O", 0.4554, 0.0151, 0.1315], ["O", 0.7669, 0.5094, 0.5901], ["O", 0.2176, 0.4654, 0.4827], ["O", 0.6703, 0.8328, 0.8641], ["O", 0.0218, 0.7394, 0.1197], ["Si", 0.5519, 0.846, 0.7928], ["Si", 0.5396, 0.9103, 0.1649], ["Si", 0.1633, 0.0336, 0.2457], ["Si", 0.0229, 0.1312, 0.8079], ["O", 0.4, 0.613, 0.2808], ["La", 0.474, 0.2827, 0.0307], ["O", 0.5541, 0.6792, 0.4802], ["O", 0.2473, 0.4671, 0.2088], ["O", 0.3262, 0.0224, 0.9526], ["O", 0.4158, 0.406, 0.3364], ["O", 0.2825, 0.9657, 0.5455], ["Si", 0.7915, 0.9419, 0.5671], ["Si", 0.4883, 0.3775, 0.7439], ["O", 0.0483, 0.2959, 0.2934], ["N", 0.1017, 0.0475, 0.9018], ["Si", 0.8257, 0.5139, 0.216], ["O", 0.539, 0.9808, 0.7645], ["O", 0.7154, 0.04, 0.6261]]}, "structure_after_r2scan": {"lattice_angstrom": [[11.792, -0.216, 0.141], [-0.216, 11.984, 0.142], [0.141, 0.142, 11.49]], "sites_fractional": [["O", 0.0464, 0.0917, 0.6729], ["O", 0.7719, 0.3312, 0.4636], ["O", 0.7433, 0.4175, 0.1487], ["Si", 0.1675, 0.4034, 0.58], ["O", 0.4188, 0.4885, 0.7936], ["Si", 0.991, 0.3404, 0.183], ["Si", 0.2035, 0.0998, 0.9852], ["O", 0.8657, 0.8805, 0.6673], ["Si", 0.6391, 0.0974, 0.2639], ["O", 0.9979, 0.8437, 0.8412], ["O", 0.7711, 0.5238, 0.8288], ["O", 0.4415, 0.2724, 0.8246], ["N", 0.9603, 0.4774, 0.1928], ["O", 0.5683, 0.7809, 0.687], ["O", 0.6175, 0.3965, 0.7407], ["Si", 0.3525, 0.7369, 0.2751], ["Si", 0.1354, 0.321, 0.9357], ["Si", 0.7187, 0.8884, 0.9856], ["O", 0.4352, 0.3629, 0.6093], ["Si", 0.9604, 0.7969, 0.7122], ["O", 0.4585, 0.8164, 0.2323], ["La", 0.8931, 0.1954, 0.4118], ["Si", 0.4064, 0.079, 0.2218], ["Si", 0.3101, 0.7687, 0.7664], ["O", 0.9904, 0.4873, 0.8223], ["O", 0.2127, 0.4413, 0.9043], ["O", 0.8745, 0.253, 0.1887], ["O", 0.3159, 0.7698, 0.4069], ["Si", 0.1377, 0.8147, 0.1386], ["O", 0.1028, 0.9044, 0.2346], ["N", 0.6384, 0.2066, 0.1672], ["O", 0.6686, 0.1499, 0.8213], ["La", 0.1199, 0.5402, 0.0826], ["O", 0.4583, 0.4547, 0.1011], ["N", 0.0543, 0.276, 0.8199], ["O", 0.2382, 0.737, 0.1924], ["Si", 0.8909, 0.7121, 0.0707], ["O", 0.6523, 0.9652, 0.2326], ["La", 0.4232, 0.5375, 0.4916], ["N", 0.0706, 0.3428, 0.0601], ["O", 0.3382, 0.756, 0.629], ["La", 0.5554, 0.2649, 0.4372], ["N", 0.4183, 0.8224, 0.8629], ["O", 0.6107, 0.8411, 0.0645], ["O", 0.0313, 0.4032, 0.6154], ["Si", 0.7457, 0.4422, 0.7195], ["Si", 0.1116, 0.907, 0.8792], ["Si", 0.9782, 0.374, 0.745], ["La", 0.2385, 0.2909, 0.3503], ["N", 0.1861, 0.8612, 0.0053], ["O", 0.8863, 0.0016, 0.4773], ["O", 0.8883, 0.1169, 0.8404], ["Si", 0.3123, 0.9039, 0.9197], ["O", 0.5996, 0.4565, 0.4577], ["Si", 0.386, 0.4815, 0.216], ["Si", 0.3529, 0.8494, 0.5177], ["O", 0.7133, 0.13, 0.3729], ["O", 0.1602, 0.0912, 0.1199], ["O", 0.1077, 0.089, 0.3535], ["O", 0.7054, 0.856, 0.513], ["O", 0.9258, 0.6313, 0.9646], ["O", 0.3698, 0.1924, 0.4547], ["O", 0.7752, 0.2504, 0.9859], ["O", 0.5055, 0.0896, 0.3168], ["Si", 0.5824, 0.7963, 0.5446], ["La", 0.3396, 0.1553, 0.6357], ["O", 0.9051, 0.675, 0.7391], ["O", 0.267, 0.6453, 0.8209], ["O", 0.486, 0.8857, 0.5067], ["O", 0.8425, 0.3462, 0.7302], ["O", 0.8304, 0.8225, 0.0252], ["Si", 0.6207, 0.0902, 0.705], ["O", 0.7909, 0.5271, 0.3526], ["La", 0.0797, 0.966, 0.5294], ["O", 0.2319, 0.4795, 0.6779], ["Si", 0.7356, 0.4604, 0.4659], ["O", 0.2966, 0.0058, 0.2709], ["O", 0.7457, 0.022, 0.9912], ["Si", 0.8958, 0.5812, 0.8394], ["O", 0.5488, 0.1676, 0.6226], ["O", 0.37, 0.1979, 0.1721], ["O", 0.1966, 0.2732, 0.5764], ["O", 0.0642, 0.7978, 0.6223], ["Si", 0.2841, 0.5122, 0.7998], ["O", 0.8102, 0.6395, 0.1596], ["N", 0.2301, 0.8823, 0.7955], ["Si", 0.755, 0.2822, 0.1249], ["O", 0.235, 0.2287, 0.9489], ["Si", 0.7718, 0.136, 0.9106], ["O", 0.4675, 0.0033, 0.1207], ["O", 0.7671, 0.5079, 0.5952], ["O", 0.2138, 0.4601, 0.4597], ["O", 0.6715, 0.8575, 0.8591], ["O", 0.0203, 0.7375, 0.1226], ["Si", 0.5492, 0.8604, 0.7957], ["Si", 0.5477, 0.9034, 0.1672], ["Si", 0.1635, 0.0282, 0.2463], ["Si", 0.0217, 0.1327, 0.8023], ["O", 0.3966, 0.6102, 0.2721], ["La", 0.4819, 0.2855, 0.0264], ["O", 0.5522, 0.6811, 0.4874], ["O", 0.2519, 0.4603, 0.1944], ["O", 0.3231, 0.0361, 0.9524], ["O", 0.418, 0.4047, 0.3288], ["O", 0.2794, 0.956, 0.5387], ["Si", 0.7942, 0.9448, 0.5683], ["Si", 0.4802, 0.3753, 0.7395], ["O", 0.0433, 0.2964, 0.3042], ["N", 0.0996, 0.0495, 0.8965], ["Si", 0.8261, 0.5125, 0.2159], ["O", 0.5319, 0.9897, 0.7531], ["O", 0.7278, 0.0419, 0.6348]]}, "run_times": ["r²SCAN and HSE06 on the channel's crystal in our DFT code (4 atoms): 11 s on 16 vCPUs (Intel Xeon).", "melt, quench and vibrations of the glass with PET-MAD, 6 runs (112 atoms): 2,209 to 2,926 s each on 4 vCPUs (AMD EPYC).", "r²SCAN relaxation of the glass in our DFT code, 6 runs (112 atoms): 128 to 378 s each on 16 vCPUs (AMD EPYC, Intel Xeon).", "levels of the glass in our DFT code, once with HSE06 and twice with dielectric-dependent PBE0, 6 runs (112 atoms): 214 to 426 s each on 16 vCPUs (AMD EPYC).", "melt and quench of the insulator on the channel with PET-MAD, 10 runs (289 atoms): 1,390 to 3,757 s each on 16 vCPUs (AMD EPYC).", "r²SCAN relaxation of the stack in our DFT code, 10 runs (379 atoms): 383 to 1,233 s each on 16 vCPUs (AMD EPYC, Intel Xeon)."]}